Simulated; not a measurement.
{"formula": "YFe2Si2", "space_group": "I4/mmm", "property": "surface energy and work function", "of": {"face": "(0 0 1)", "terminations": ["Y, with Si at 1.20 Å beneath it as cut", "Si, with 2 Fe at 1.42 Å beneath it as cut"]}, "method": {"name": "r²SCAN on a slab", "program": "dft", "known_error": "In our r²SCAN tests on four faces of Fe and Ni, work functions were 0.25 to 1.0 eV too low, and Fe's mean surface energy matched measurement; other magnets' are untested."}, "notes": ["The slab was started in the crystal's magnetic order, and no other was tried at the face.", "The surface stress is rough: in our test on one face of a metal, it went from 0.8 to 1.9 N/m with the mesh and the thickness.", "The moments are sizes, for each element's outermost atoms, however deep those lie. Each is within a sphere whose radius is about 0.4 of its atom's shortest bond, so a change in that bond at the face changes the value by that alone.", "The cut breaks 26.8 Y–Fe (3.25 Å), 26.8 Y–Si (2.98 Å) and 6.7 Si–Si (2.39 Å) bonds per nm², for the two new faces together.", "The slab's two sides differ, so its energy and stress are their means, and any pair of numbers is in the order of the terminations.", "The slab is bare and stoichiometric. A learned potential (PET-OMat) chose its cut and starting positions, from which r²SCAN relaxed it, with its middle held. A reconstruction may have been missed, and no other thickness was tried.", "The remaining notes are on the crystal's structure and ground state.", "r²SCAN can give a metal moments that are too large, or that the real one lacks, and can choose the wrong order."], "caution": "The crystal's structure or ground state is in some doubt; see the notes after the results.", "values": {"mean_surface_energy_J_per_m2": 1.99, "work_function_eV": [2.59, 4.6], "mean_tensile_surface_stress_averaged_over_directions_N_per_m": 0.6, "outer_atoms_move_out_from_slab_middle_A": [{"Y": -0.23}, {"Si": -0.25}], "moment_within_spheres_of_topmost_atoms_μB": [{"Fe": 2.69}, {"Fe": 2.01}], "their_moment_within_spheres_in_the_crystal_μB": [{"Fe": 2.6}, {"Fe": 2.6}]}, "structure": {"cell": {"a": 3.863, "c": 10.454}, "sites": [["Y", "2a", 0, 0, 0], ["Fe", "4d", 0, 0.5, 0.25], ["Si", "4e", 0, 0, 0.3857]], "relaxed_in": "r²SCAN", "starting_structure": "a calculated one from the Materials Project", "slab": {"atoms": 15, "thickness_A": 15.7, "surface_cell": {"a": 3.86, "b": 3.86, "gamma": 90.0}}}, "ground_state": {"method": "r²SCAN", "program": "dft", "energy_above_hull_meV_per_atom": 0, "magnetic_order": "ferromagnetic"}, "notes_on_the_results": {"notes": ["Another cut of this face gives 2.11 J/m².", "The remaining notes are on the crystal's structure and ground state.", "Learned potentials relaxed some other structures of this formula and put them higher, and DFT didn't calculate them, so one may still be lower."]}, "run_times": {"this_property": ["The learned potential PET-OMat, first guess at the structure, which DFT may not use (5 atoms): 10 s on 4 vCPUs (AMD EPYC).", "The learned potential PET-OMat, screening and relaxations of candidate slabs, 3 runs (at most 96 atoms): from 31 s (1 face) to 1.9 min (12 faces) on 16 vCPUs, summing to 3.1 min.", "r²SCAN relaxation in a fixed cell, 5 runs (spin-polarised, cell with vacuum): from 29 s (15 atoms, 100 k-points, 5 steps) to 2.3 min (30 atoms, 40 k-points, 6 steps) on 16 vCPUs (AMD EPYC), summing to 6.6 min.", "r²SCAN single point, 8 runs (spin-polarised): from 30 s (15 atoms, 196 k-points, cell with vacuum) to 1.7 min (25 atoms, 98 k-points, cell with vacuum) on 16 vCPUs (AMD EPYC), summing to 7.8 min.", "r²SCAN single point, 2 runs (5 atoms, 2,548 k-points, spin-polarised): 70 s to 2.1 min each on 4 vCPUs (AMD EPYC).", "Together these used 4.9 vCPU-hours.", "These runs were for 5 cuts of its faces together."]}}